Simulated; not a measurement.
{"material": "amorphous Y₀.₆Al₀.₄O₁.₅ on InGaAs₂", "family": "amorphous insulators on silicon, germanium and other cubic channels", "design": {"channel": "InGaAs2", "host": "Y", "guest": "Al", "share": 0.4, "nitrogen": 0}, "what": "one cell of amorphous Y₀.₆Al₀.₄O₁.₅", "formula": "Al17Y25O63", "method": "Quenched from the melt with the learned potential PET-MAD, which also gave the vibrations, and relaxed with its cell in r²SCAN (our DFT code). The gap with vibrations is from one snapshot, so its difference from the gap at rest is noisy. A gap is at Γ. It passes over one filled level for every 20 anions, and up to as many empty ones that are spread over fewer than ten atoms. The optical permittivity is from r²SCAN in VASP.", "check_against_measurements": {"summary": "This method failed its check, against internal photoemission from one group on 12 channels and photoemission from seven groups on silicon. Between channels, a change in the insulator's conduction edge over the channel's valence edge was 0.68 eV off (root mean square), where 0.5 was allowed and predicting no change gives 0.70. A change of insulator was 0.69 eV off for electrons, against 0.64, and 0.87 for holes, against 0.92. Without silica, both were about twice as far off as predicting no change. Against internal photoemission, the conduction edges of insulators other than silica lay 0.5 eV too low on silicon, on average, and 0.5 eV too high on germanium. Barriers for holes were 0.7 eV too high on average, and Al₂O₃'s and HfO₂'s on silicon 0.9 to 2.3 eV too high. Nine of the alloy channels weren't compared, SiGe among them. The channel's gap, which the barrier for electrons subtracts, is unchecked, as are the density, the permittivity and the bonds.", "properties": {}}, "caveats": ["By our own rule, a cell is partly crystallised if its cations' strongest Bragg peak is over half a perfect crystal's. Glassy ones have 0.15 to 0.4 of it, and some lie between.", "The hybrid's gaps of these glasses can miss those of real films by about 2 eV either way. Silica's is 9.9 eV against a measured 8.9 (Afanas'ev and Stesmans, 2000)."], "quench_ps": 13.8, "partly_crystallised": false, "density_g_cm3": 4.171, "optical_permittivity_zz": 3.297, "gap_ev": {"r2scan": 4.327, "hse06": 5.322, "dielectric_dependent_pbe0": 6.551, "dielectric_dependent_pbe0_with_vibrations": 6.367}, "cations": {"Al": {"anions_around": 4.176, "median_bond_angstrom": 1.779}, "Y": {"anions_around": 6.28, "median_bond_angstrom": 2.286}}, "largest_force_left_ev_angstrom": 0.043, "structure_from_learned_potential": {"lattice_angstrom": [[11.378, 0.0, 0.0], [0.0, 11.378, 0.0], [0.0, 0.0, 11.378]], "sites_fractional": [["Y", 0.1587, 0.7063, 0.476], ["O", 0.0123, 0.4449, 0.7658], ["Y", 0.2363, 0.5808, 0.9537], ["Y", 0.9436, 0.8313, 0.6502], ["Al", 0.0399, 0.986, 0.4342], ["Y", 0.8455, 0.2993, 0.7852], ["O", 0.726, 0.6174, 0.7843], ["Y", 0.6366, 0.8943, 0.0826], ["Y", 0.3211, 0.1675, 0.4524], ["O", 0.0771, 0.5986, 0.2644], ["Y", 0.4432, 0.0792, 0.9219], ["O", 0.0936, 0.8802, 0.5323], ["O", 0.3239, 0.0011, 0.3051], ["O", 0.8685, 0.8213, 0.8291], ["O", 0.1991, 0.2647, 0.5952], ["O", 0.4321, 0.3793, 0.7311], ["O", 0.8396, 0.7414, 0.3243], ["Al", 0.4706, 0.4429, 0.0651], ["O", 0.892, 0.9886, 0.4892], ["O", 0.5175, 0.74, 0.8859], ["Y", 0.542, 0.3606, 0.3577], ["Y", 0.6999, 0.6233, 0.2484], ["O", 0.0731, 0.3643, 0.1762], ["Al", 0.7442, 0.0662, 0.8937], ["Al", 0.1983, 0.9974, 0.2052], ["O", 0.3111, 0.0815, 0.0996], ["Y", 0.4218, 0.8324, 0.4542], ["O", 0.2367, 0.2815, 0.3163], ["O", 0.6848, 0.7044, 0.0484], ["O", 0.2194, 0.8627, 0.116], ["O", 0.8707, 0.1944, 0.2221], ["O", 0.9345, 0.7626, 0.0501], ["Y", 0.3647, 0.5117, 0.5827], ["O", 0.6249, 0.9705, 0.8958], ["Al", 0.5155, 0.0147, 0.6214], ["O", 0.6382, 0.0145, 0.5265], ["Y", 0.9941, 0.7678, 0.2244], ["Y", 0.8342, 0.3626, 0.317], ["Al", 0.4203, 0.0791, 0.2079], ["O", 0.2383, 0.5308, 0.749], ["O", 0.5389, 0.0591, 0.109], ["O", 0.5094, 0.1312, 0.7244], ["Al", 0.204, 0.8896, 0.9575], ["Al", 0.9346, 0.8808, 0.9543], ["O", 0.8543, 0.5161, 0.1855], ["Al", 0.5224, 0.6678, 0.03], ["O", 0.2051, 0.7521, 0.8854], ["O", 0.706, 0.9498, 0.2477], ["Al", 0.0386, 0.4097, 0.9159], ["O", 0.4043, 0.4896, 0.3963], ["O", 0.7983, 0.1043, 0.7569], ["O", 0.3892, 0.0076, 0.5346], ["O", 0.0968, 0.1298, 0.4312], ["Y", 0.9461, 0.1373, 0.0629], ["Y", 0.7834, 0.1373, 0.5599], ["O", 0.1069, 0.1306, 0.1788], ["O", 0.2791, 0.6157, 0.134], ["O", 0.7664, 0.4334, 0.9332], ["Y", 0.2344, 0.2578, 0.0748], ["Y", 0.7374, 0.8754, 0.422], ["Y", 0.6799, 0.1389, 0.2456], ["O", 0.7682, 0.7802, 0.5974], ["O", 0.981, 0.2698, 0.9308], ["O", 0.3274, 0.94, 0.8765], ["Y", 0.8338, 0.6194, 0.948], ["Al", 0.0063, 0.5036, 0.1608], ["O", 0.4339, 0.549, 0.9535], ["O", 0.5498, 0.5495, 0.1442], ["O", 0.4691, 0.2852, 0.523], ["O", 0.0053, 0.3291, 0.4016], ["O", 0.7503, 0.1978, 0.9751], ["Y", 0.6776, 0.6151, 0.5508], ["O", 0.0747, 0.9295, 0.2926], ["Al", 0.0863, 0.2437, 0.2942], ["Al", 0.5269, 0.2746, 0.6658], ["O", 0.7138, 0.2412, 0.4102], ["Al", 0.0592, 0.2544, 0.5292], ["O", 0.2944, 0.7502, 0.3346], ["Al", 0.3204, 0.7557, 0.1814], ["O", 0.1877, 0.3943, 0.9405], ["O", 0.1707, 0.5196, 0.5261], ["O", 0.9353, 0.2468, 0.6184], ["Y", 0.2567, 0.3206, 0.7719], ["O", 0.5141, 0.8682, 0.6727], ["O", 0.8307, 0.9871, 0.0026], ["Y", 0.3687, 0.7802, 0.7667], ["O", 0.466, 0.7839, 0.1256], ["O", 0.0651, 0.9625, 0.9565], ["O", 0.4836, 0.1801, 0.3043], ["O", 0.5494, 0.3486, 0.9719], ["Y", 0.5828, 0.4859, 0.8149], ["O", 0.0162, 0.5347, 0.0051], ["O", 0.5958, 0.7365, 0.4144], ["Al", 0.1016, 0.5372, 0.6704], ["O", 0.6709, 0.3285, 0.1824], ["O", 0.3208, 0.7222, 0.5773], ["Al", 0.692, 0.3315, 0.0279], ["O", 0.0302, 0.6685, 0.6354], ["O", 0.361, 0.3799, 0.1465], ["O", 0.6682, 0.3342, 0.6985], ["Y", 0.6655, 0.8039, 0.7776], ["O", 0.5255, 0.5909, 0.6522], ["O", 0.3094, 0.2047, 0.9025], ["Y", 0.2535, 0.479, 0.2836], ["O", 0.6964, 0.4937, 0.3954]]}, "structure_after_r2scan": {"lattice_angstrom": [[11.344, 0.098, 0.089], [0.098, 11.585, -0.113], [0.089, -0.113, 11.177]], "sites_fractional": [["Y", 0.1587, 0.7, 0.4738], ["O", 0.0102, 0.4488, 0.7697], ["Y", 0.2342, 0.5789, 0.9555], ["Y", 0.9436, 0.8312, 0.6467], ["Al", 0.0362, 0.9879, 0.4271], ["Y", 0.8466, 0.2938, 0.7901], ["O", 0.7275, 0.6154, 0.7758], ["Y", 0.6371, 0.8915, 0.0824], ["Y", 0.3211, 0.1636, 0.4512], ["O", 0.0765, 0.6024, 0.2735], ["Y", 0.438, 0.0689, 0.9178], ["O", 0.0853, 0.8727, 0.5153], ["O", 0.3174, 0.0106, 0.3019], ["O", 0.866, 0.8201, 0.829], ["O", 0.1966, 0.2612, 0.5975], ["O", 0.4344, 0.3808, 0.734], ["O", 0.84, 0.7451, 0.3155], ["Al", 0.4708, 0.4524, 0.0651], ["O", 0.8887, 0.9909, 0.4856], ["O", 0.5209, 0.748, 0.8914], ["Y", 0.54, 0.3583, 0.3575], ["Y", 0.7006, 0.6215, 0.2523], ["O", 0.0805, 0.3711, 0.1817], ["Al", 0.7429, 0.067, 0.8973], ["Al", 0.1966, 0.0028, 0.1989], ["O", 0.312, 0.0801, 0.0924], ["Y", 0.4224, 0.8257, 0.4579], ["O", 0.2398, 0.2812, 0.3169], ["O", 0.6888, 0.7019, 0.0468], ["O", 0.2218, 0.8648, 0.1133], ["O", 0.871, 0.196, 0.2198], ["O", 0.9358, 0.7619, 0.0475], ["Y", 0.3657, 0.5085, 0.5853], ["O", 0.6273, 0.9703, 0.8922], ["Al", 0.5133, 0.0109, 0.6212], ["O", 0.6403, 0.0127, 0.5314], ["Y", 0.0004, 0.7716, 0.222], ["Y", 0.8311, 0.3593, 0.3231], ["Al", 0.4196, 0.0784, 0.2044], ["O", 0.2369, 0.527, 0.7494], ["O", 0.5393, 0.0559, 0.1032], ["O", 0.5061, 0.13, 0.7228], ["Al", 0.2017, 0.885, 0.9538], ["Al", 0.9313, 0.8803, 0.9557], ["O", 0.8549, 0.5094, 0.198], ["Al", 0.5255, 0.6708, 0.0314], ["O", 0.207, 0.747, 0.8856], ["O", 0.6978, 0.9535, 0.2503], ["Al", 0.038, 0.4097, 0.9207], ["O", 0.4043, 0.4908, 0.3954], ["O", 0.8037, 0.1026, 0.7609], ["O", 0.3904, 0.0037, 0.5309], ["O", 0.0968, 0.1274, 0.4313], ["Y", 0.9502, 0.1351, 0.0593], ["Y", 0.7785, 0.1376, 0.5627], ["O", 0.1099, 0.1384, 0.1737], ["O", 0.278, 0.6195, 0.1367], ["O", 0.7716, 0.4342, 0.9344], ["Y", 0.2414, 0.261, 0.0755], ["Y", 0.7374, 0.8762, 0.4206], ["Y", 0.6802, 0.14, 0.2389], ["O", 0.7703, 0.7811, 0.5957], ["O", 0.9853, 0.2708, 0.9328], ["O", 0.3207, 0.9357, 0.8674], ["Y", 0.8385, 0.6198, 0.9396], ["Al", 0.0062, 0.5055, 0.1704], ["O", 0.4363, 0.556, 0.9507], ["O", 0.551, 0.5556, 0.144], ["O", 0.4641, 0.2847, 0.5242], ["O", 0.005, 0.327, 0.4055], ["O", 0.7502, 0.1998, 0.9783], ["Y", 0.6778, 0.6176, 0.5553], ["O", 0.0666, 0.941, 0.278], ["Al", 0.0894, 0.2475, 0.2937], ["Al", 0.5253, 0.2711, 0.6668], ["O", 0.709, 0.2387, 0.4107], ["Al", 0.0576, 0.2497, 0.5313], ["O", 0.2908, 0.759, 0.3362], ["Al", 0.3197, 0.7581, 0.1816], ["O", 0.1885, 0.3943, 0.9427], ["O", 0.1719, 0.5164, 0.5231], ["O", 0.932, 0.2433, 0.6201], ["Y", 0.2588, 0.3199, 0.7719], ["O", 0.5123, 0.866, 0.6708], ["O", 0.8282, 0.9883, 0.007], ["Y", 0.3723, 0.7704, 0.7672], ["O", 0.4673, 0.785, 0.1313], ["O", 0.0623, 0.9586, 0.9558], ["O", 0.4831, 0.1797, 0.3], ["O", 0.554, 0.3587, 0.9718], ["Y", 0.5869, 0.4826, 0.8134], ["O", 0.0157, 0.5349, 0.012], ["O", 0.5991, 0.7357, 0.4147], ["Al", 0.1008, 0.5363, 0.671], ["O", 0.6695, 0.3326, 0.1866], ["O", 0.3201, 0.7168, 0.5783], ["Al", 0.6942, 0.3365, 0.0302], ["O", 0.0332, 0.6694, 0.6388], ["O", 0.3632, 0.3863, 0.1462], ["O", 0.6686, 0.324, 0.698], ["Y", 0.6661, 0.8055, 0.7774], ["O", 0.5217, 0.5926, 0.6571], ["O", 0.318, 0.2076, 0.9011], ["Y", 0.2504, 0.4765, 0.2882], ["O", 0.6931, 0.4928, 0.4023]]}, "run_times": ["r²SCAN and HSE06 on the channel's crystal in our DFT code (8 atoms): 279 s on 16 vCPUs (AMD EPYC).", "melt, quench and vibrations of the glass with PET-MAD, 6 runs (105 atoms): 1,989 to 2,184 s each on 4 vCPUs (AMD EPYC).", "r²SCAN relaxation of the glass in our DFT code, 6 runs (105 atoms): 94 to 702 s each on 16 vCPUs (AMD EPYC, Intel Xeon).", "levels of the glass in our DFT code, once with HSE06 and twice with dielectric-dependent PBE0, 6 runs (105 atoms): 182 to 399 s each on 16 vCPUs (AMD EPYC, Intel Xeon).", "melt and quench of the insulator on the channel with PET-MAD, 10 runs (250 atoms): 580 to 1,477 s each on 16 vCPUs (AMD EPYC, Intel Xeon).", "r²SCAN relaxation of the stack in our DFT code, 10 runs (250 atoms): 244 to 751 s each on 16 vCPUs (AMD EPYC, Intel Xeon)."]}